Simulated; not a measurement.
{"formula": "Bi3Ru3O11", "space_group": "Pn-3", "property": "phonon spectrum", "method": {"name": "harmonic phonons by finite displacements in r²SCAN", "program": "The DFT code for the forces and phonopy 4.13 for the interpolation, with our own scripts for the force constants and sums", "known_error": "In our tests on crystals that r²SCAN makes magnetic metals, the highest optical frequency at Γ, without any longitudinal shift, was typically 4% from the measured one and at worst 19% (12 crystals), but it gave a stable ferromagnet (hcp Co) a large imaginary mode in two programs."}, "notes": ["The force constants are from frozen waves at 4 distinct wavevectors, on a superlattice that is at least 18 Å across.", "Its magnetic state has less symmetry than its space group, as has any distortion that comes with it, which can split modes, and where it makes two kinds of one named point, the softer is listed.", "The electrons are smeared by 0.15 eV, which weakens any anomaly that comes from the Fermi surface.", "The sums over the modes are given whether or not the crystal survives to each temperature, and leave out anharmonicity, thermal expansion, the electrons' part and the spins' part.", "The forces are those of its calculated ferrimagnetic order at 0 K.", "The k-points can move a metal's low modes far: in our tests a denser mesh raised one by half in one metal, and made a large imaginary one real in another.", "The spectrum is that of this magnetic state, and weak moments that the real metal lacks could hide an instability.", "An instability that the Fermi surface causes between the calculated wavevectors could be missed, as could a weak one to a uniform strain.", "The Debye temperature is that of a Debye spectrum with the same mean frequency, and can lie far from the usual one, which rests on the sound waves.", "The vibrations are calculated without spin–orbit coupling, which can shift them with such heavy atoms.", "The remaining notes are on the crystal's structure and ground state.", "Without a U, r²SCAN can turn an insulating oxide or halide with moments into a metal.", "The magnetic orders were compared without spin–orbit coupling, which is strong on Ru, and can change which is lowest.", "r²SCAN can give a metal moments that are too large, or that the real one lacks, and can choose the wrong order."], "caution": "Some of these results are doubtful; see the notes after them.", "values": {"has_imaginary_modes": false, "highest_frequency_cm-1": 698, "optical_frequencies_at_gamma_cm-1": [27, 27, 29, 37, 37, 40, 52, 52, 53, 55, 55, 66, 66, 66, 66, 67, 71, 72, 74, 74, 77, 77, 85, 85, 86, 88, 93, 93, 102, 104, 104, 128, 128, 129, 137, 137, 138, 141, 147, 147, 160, 160, 160, 160, 161, 167, 168, 168, 171, 177, 181, 181, 184, 184, 207, 207, 209, 210, 215, 215, 216, 216, 219, 222, 227, 232, 232, 232, 232, 235, 239, 239, 239, 251, 251, 255, 276, 280, 280, 296, 297, 300, 300, 300, 300, 303, 303, 308, 308, 317, 317, 318, 323, 323, 323, 328, 330, 330, 341, 341, 343, 351, 356, 356, 363, 363, 365, 365, 365, 367, 375, 380, 380, 381, 383, 383, 384, 386, 386, 387, 389, 389, 391, 401, 401, 402, 402, 404, 407, 417, 417, 418, 418, 420, 429, 429, 441, 441, 445, 445, 445, 445, 450, 451, 454, 454, 454, 454, 456, 461, 461, 469, 479, 479, 487, 489, 489, 489, 494, 494, 516, 520, 520, 522, 553, 560, 560, 562, 565, 567, 567, 581, 592, 595, 595, 596, 596, 597, 597, 600, 609, 609, 625, 631, 631, 633, 633, 636, 636, 657, 657, 659, 659, 670, 673, 677, 679, 679, 681, 681, 686], "frequencies_at_zone_boundary_cm-1": {"X": [26, 28, 33, 34, 37, 38, 38, 38, 49, 50, 54, 55, 56, 57, 62, 62, 64, 66, 68, 69, 77, 78, 81, 81, 83, 85, 85, 88, 88, 90, 92, 94, 121, 121, 128, 128, 134, 135, 137, 138, 144, 145, 148, 150, 151, 153, 158, 160, 167, 167, 173, 174, 181, 182, 183, 184, 190, 192, 200, 200, 200, 202, 214, 215, 224, 224, 227, 228, 231, 234, 235, 236, 240, 242, 244, 244, 252, 255, 266, 269, 280, 281, 288, 290, 293, 296, 306, 307, 308, 310, 313, 315, 319, 322, 325, 325, 329, 330, 332, 333, 340, 341, 342, 344, 347, 351, 354, 356, 357, 361, 361, 365, 368, 370, 373, 374, 377, 379, 381, 385, 385, 389, 389, 390, 396, 396, 397, 397, 404, 405, 406, 407, 412, 415, 416, 417, 422, 423, 427, 428, 433, 441, 441, 444, 446, 449, 454, 455, 455, 457, 459, 463, 466, 468, 474, 479, 480, 482, 484, 485, 496, 498, 502, 504, 514, 516, 540, 546, 549, 550, 561, 562, 568, 569, 583, 587, 588, 588, 593, 595, 596, 600, 608, 610, 615, 622, 632, 635, 635, 636, 638, 640, 657, 657, 662, 663, 668, 669, 676, 679, 680, 681, 684, 684], "R": [27, 27, 28, 40, 41, 41, 41, 43, 43, 45, 45, 56, 64, 64, 65, 65, 66, 73, 74, 74, 75, 75, 79, 79, 90, 93, 93, 94, 109, 109, 114, 116, 116, 118, 120, 120, 127, 127, 127, 131, 131, 142, 142, 144, 148, 150, 150, 154, 154, 159, 167, 180, 190, 192, 192, 193, 199, 207, 210, 210, 210, 210, 215, 216, 217, 224, 224, 227, 228, 228, 231, 231, 249, 251, 251, 251, 251, 252, 273, 273, 278, 289, 297, 297, 299, 299, 300, 302, 304, 304, 306, 315, 315, 316, 326, 328, 328, 328, 334, 334, 336, 336, 346, 346, 348, 348, 351, 351, 352, 355, 364, 370, 370, 372, 372, 372, 374, 383, 383, 384, 384, 384, 387, 393, 393, 397, 397, 397, 397, 398, 401, 403, 403, 407, 422, 422, 423, 423, 426, 426, 430, 439, 441, 441, 448, 448, 458, 463, 463, 466, 466, 469, 470, 470, 473, 477, 477, 477, 484, 484, 502, 504, 504, 512, 513, 513, 515, 524, 546, 546, 557, 560, 562, 562, 577, 579, 579, 581, 584, 584, 612, 612, 614, 614, 617, 618, 638, 640, 640, 640, 646, 646, 663, 663, 664, 664, 665, 669, 669, 670, 670, 670, 696, 698], "M": [29, 29, 32, 32, 38, 39, 41, 42, 46, 48, 52, 53, 58, 59, 62, 68, 71, 72, 73, 73, 78, 79, 80, 82, 83, 84, 86, 87, 88, 90, 108, 110, 124, 125, 129, 130, 130, 132, 134, 134, 140, 140, 141, 141, 152, 153, 160, 162, 168, 171, 171, 174, 181, 182, 185, 185, 192, 192, 199, 200, 203, 204, 218, 218, 219, 220, 224, 226, 227, 227, 235, 238, 242, 242, 247, 250, 254, 257, 270, 275, 286, 286, 291, 292, 299, 301, 302, 303, 307, 308, 315, 316, 318, 319, 322, 323, 330, 333, 336, 338, 340, 342, 343, 344, 345, 347, 352, 354, 359, 363, 363, 364, 368, 373, 374, 375, 375, 379, 380, 381, 384, 384, 387, 388, 391, 392, 393, 395, 400, 402, 403, 410, 410, 415, 416, 418, 422, 424, 427, 431, 433, 436, 438, 443, 444, 446, 456, 459, 461, 464, 465, 466, 470, 470, 471, 475, 479, 480, 484, 485, 497, 500, 505, 506, 513, 514, 529, 539, 549, 550, 555, 560, 565, 568, 578, 579, 586, 587, 590, 593, 600, 602, 613, 615, 618, 620, 635, 635, 639, 640, 642, 642, 658, 659, 663, 665, 667, 668, 670, 670, 680, 680, 689, 693]}, "dispersion_cm-1": {"(ζ, 0, 0)": {"ζ = 0": [0, 0, 0, 27, 27, 29, 37, 37, 40, 52, 52, 53, 55, 55, 66, 66, 66, 66, 67, 71, 72, 74, 74, 77, 77, "…", 673, 677, 679, 679, 681, 681, 686], "ζ = 1/4*": [22, 23, 27, 29, 32, 35, 37, 38, 40, 51, 53, 54, 56, 58, 62, "…", 679, 681, 681, 682, 685], "ζ = 1/2": [26, 28, 33, 34, 37, 37, 38, 38, 49, 50, 54, 55, 57, 57, 62, "…", 679, 680, 681, 684, 684]}, "(ζ, ζ, 0)": {"ζ = 0": [0, 0, 0, 27, 27, 29, 37, 37, 40, 52, 52, 53, 55, 55, 66, 66, 66, 66, 67, 71, 72, 74, 74, 77, 77, "…", 673, 677, 679, 679, 681, 681, 686], "ζ = 1/4*": [28, 29, 31, 32, 34, 35, 37, 39, 47, 50, 53, 56, 56, 58, 62, "…", 675, 678, 681, 684, 689], "ζ = 1/2": [29, 29, 32, 32, 38, 39, 41, 42, 46, 48, 52, 53, 58, 59, 62, "…", 670, 680, 680, 689, 693]}, "(ζ, ζ, ζ)": {"ζ = 0": [0, 0, 0, 27, 27, 29, 37, 37, 40, 52, 52, 53, 55, 55, 66, 66, 66, 66, 67, 71, 72, 74, 74, 77, 77, "…", 673, 677, 679, 679, 681, 681, 686], "ζ = 1/4*": [28, 31, 32, 33, 35, 37, 38, 39, 47, 50, 52, 56, 58, 59, 64, "…", 675, 676, 678, 690, 691], "ζ = 1/2": [27, 27, 28, 40, 41, 41, 41, 43, 43, 45, 45, 56, 64, 64, 65, 65, 66, 73, 74, 74, 75, 75, 79, 79, "…", 669, 669, 670, 670, 670, 696, 698]}}, "density_of_states": {"bin_width_cm-1": 40, "percent_of_modes": [4, 7, 5, 6, 6, 7, 4, 7, 8, 9, 7, 7, 4, 2, 5, 5, 5, 1]}, "mean_frequency_cm-1": 336, "mean_frequency_by_element_cm-1": {"Bi": 87, "Ru": 252, "O": 426}, "debye_temperature_of_the_mean_frequency_K": 644, "widest_gap_cm-1": 11, "branch_groups": [{"branches": 174, "range_cm-1": [0, 570], "kinetic_energy_percent": {"O": 60, "Bi": 21, "Ru": 20}}, {"branches": 18, "range_cm-1": [577, 646], "kinetic_energy_percent": {"O": 96}}, {"branches": 12, "range_cm-1": [657, 698], "kinetic_energy_percent": {"O": 92}}], "zero_point_energy_meV_per_atom": 62.4, "vibrational_free_energy_meV_per_atom": {"50 K": 62, "100 K": 60, "200 K": 48, "298 K": 29, "600 K": -65, "1000 K": -246}, "vibrational_entropy_J_per_K_mol_atoms": {"50 K": 2.6, "100 K": 6.7, "200 K": 14.9, "298 K": 22.0, "600 K": 37.1, "1000 K": 49.3}, "isochoric_heat_capacity_J_per_K_mol_atoms": {"50 K": 3.9, "100 K": 8.3, "200 K": 15.6, "298 K": 19.5, "600 K": 23.3, "1000 K": 24.3}, "isochoric_specific_heat_at_298_K_J_per_g_K": 0.3, "mean_on_site_force_constant_N_per_m": {"Bi": 141, "Ru": 483, "O": 192}, "rms_displacement_along_one_axis_at_298_K_Å": {"Bi": 0.105, "Ru": 0.055, "O": 0.079}, "rms_displacement_along_one_axis_at_0_K_Å": {"Bi": 0.036, "Ru": 0.03, "O": 0.055}}, "structure": {"origin_choice": 2, "cell": {"a": 9.312}, "sites": [["Bi", "4b", 0, 0, 0], ["Bi", "8e", 0.3837, 0.3837, 0.3837], ["Ru", "12g", 0.113, 0.75, 0.25], ["O", "8e", 0.1475, 0.1475, 0.1475], ["O", "12f", 0.59, 0.25, 0.25], ["O", "24h", 0.0364, 0.1002, 0.7561]], "relaxed_in": "r²SCAN", "starting_structure": "a measured one from the Crystallography Open Database"}, "ground_state": {"method": "r²SCAN", "program": "dft", "energy_above_hull_meV_per_atom": 0, "magnetic_order": "ferrimagnetic", "kind_of_order_is_decided_in_this_method": false}, "notes_on_the_results": {"notes": ["The zone's boundary is listed only where a wave doubles the cell. The softest mode there has 95% of its kinetic energy on Bi. Bi moves furthest.", "It's calculated as a metal, without LO–TO splitting, so if the real crystal has a gap, the top of each band of modes may be too low.", "The dispersion's lines are in the reciprocal axes of the conventional cell, and run from Γ up to the wave that doubles the primitive cell. A point with * is interpolated, which is least sure for the lowest branches, and can make a real mode imaginary. The moments make some equivalent directions unlike. Each line is only one of those, and its indices don't say which. Only the lowest and the highest modes are listed, and … stands for the rest.", "The remaining notes are on the crystal's structure and ground state.", "One compound that might be among its lowest competing phases, Bi₁₅Ru₁₆O₅₅ (from the Materials Project, space group Cm, with 172 atoms in its primitive cell), went uncalculated, so the energy above the hull may be too low.", "The magnetic order is undecided, since the lowest states are too close to rank with confidence.", "In its magnetic order, a distortion shifts atoms by up to 0.03 Å, which is averaged out in the structure that is given."]}, "run_times": {"this_property": ["r²SCAN single point, 73 runs (68 atoms, 4×4×4 k-mesh, spin-polarised): 2.2 to 16 min each on 16 vCPUs (AMD EPYC), summing to 11 h.", "r²SCAN single point, 241 runs (136 atoms, 32 k-points, spin-polarised): 8.4 to 15 min each on 32 vCPUs (AMD EPYC), summing to 43 h.", "phonopy, phonon spectrum and thermal properties from given force constants (68 atoms): 7 s on 4 vCPUs (Intel Xeon).", "phonopy, phonon density of states from given force constants (68 atoms): 2 s on 4 vCPUs (Intel Xeon).", "phonopy, phonon dispersion from given force constants (68 atoms): 2 s on 4 vCPUs (Intel Xeon).", "Together these used 1531 vCPU-hours."]}}